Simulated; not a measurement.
{"formula": "SrNiPtGe2", "space_group": "I-4m2", "property": "Bader charges", "method": {"name": "r²SCAN, with Bader's analysis of the density", "program": "our DFT code", "known_error": "In our tests on over 100 crystals, our DFT code's and VASP's mean charges of an element differed by 0.01 e in the median, and by about 0.3 e at most, in perchlorates, where our DFT code's match a calculation with all the electrons."}, "notes": ["A Bader charge is not an oxidation state: in a salt it's usually smaller, and in an alloy it also counts how the atoms share the space.", "Our own script averages the atoms' charges, and gives any maximum of the density on a bond between two like atoms of a non-metal or metalloid to those atoms.", "Electrons between the atoms, as in an electride, count as an atom's unless the density has a maximum there.", "The values leave out spin–orbit coupling."], "values": {"mean_charges_e": {"Sr": 1.41, "Ni": -0.14, "Pt": -1.05, "Ge": -0.11}, "mean_basin_volumes_Å3": {"Sr": 17.8, "Ni": 15.0, "Pt": 23.3, "Ge": 19.3}}, "structure": {"cell": {"a": 4.258, "c": 10.449}, "sites": [["Sr", "2a", 0, 0, 0], ["Ni", "2c", 0, 0.5, 0.25], ["Pt", "2d", 0, 0.5, 0.75], ["Ge", "4e", 0, 0, 0.3667]], "relaxed_in": "r²SCAN", "starting_structure": "a calculated one from the Alexandria database"}, "ground_state": {"method": "r²SCAN", "program": "our DFT code", "energy_above_hull_meV_per_atom": 52, "magnetic_order": "none"}, "run_times": {"this_property": ["Our DFT code, r²SCAN single point with Bader charges (5 atoms, 972 k-points): 23 s on 4 vCPUs (AMD EPYC)."]}}